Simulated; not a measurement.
{"formula": "BaZnSi3O8", "space_group": "P-1", "property": "electronic permittivity and Born charges", "method": {"name": "HSE06 perturbation theory, with the ions held, on the structure from r²SCAN", "program": "dft", "known_error": "In our tests of HSE06 on 19 crystals without moments, the electronic permittivity was typically 2% from the measured one, and at worst 35% too low."}, "notes": ["The indices and the reflectance, at normal incidence, hold well below the gap and above the vibrations, and the polarisability is by Clausius and Mossotti's relation. A single permittivity is a mean over directions, and the single index and the reflectance follow from the mean electronic permittivity. The principal indices are listed lowest first, and the birefringence is their spread.", "Tensors have x along a and y in the plane of a and b, and a Born tensor is that of the atom at its site's listed position, with a row for each direction of the field. An element's sites are numbered in the structure's order.", "The structure's stability wasn't tested in HSE06.", "The remaining notes are on the crystal's structure and ground state.", "The gap in r²SCAN is typically 20 to 30% too narrow, by our tests."], "values": {"electronic_permittivity": 2.54, "refractive_index": 1.59, "principal_refractive_indices": [1.578, 1.594, 1.605], "birefringence": 0.027, "reflectance_below_the_gap": 0.052, "electronic_polarisability_Å3_per_formula_unit": 15.3, "electronic_permittivity_tensor": [[2.52, -0.02, 0.02], [-0.02, 2.57, 0.01], [0.02, 0.01, 2.52]], "born_charges_e": [{"site": "Ba", "mean": 2.65, "tensor": [[2.55, -0.25, 0.12], [-0.22, 2.79, 0.15], [0.11, 0.17, 2.61]]}, {"site": "Zn", "mean": 2.05, "tensor": [[1.96, -0.01, 0.07], [-0.03, 2.03, -0.09], [0.09, -0.17, 2.15]]}, {"site": "Si1", "mean": 3.25, "tensor": [[3.34, -0.03, -0.04], [0.07, 3.44, 0.1], [-0.09, 0.32, 2.96]]}, {"site": "Si2", "mean": 3.21, "tensor": [[3.24, 0.03, -0.03], [-0.08, 3.36, -0.09], [0.07, -0.16, 3.03]]}, {"site": "Si3", "mean": 3.16, "tensor": [[3.12, 0.03, 0.02], [0.03, 2.99, 0.04], [-0.06, 0.02, 3.36]]}, {"site": "O1", "mean": -1.83, "tensor": [[-2.38, -0.17, 0.02], [-0.19, -1.63, -0.02], [0, -0.03, -1.49]]}, {"site": "O2", "mean": -1.75, "tensor": [[-2.11, 0.28, 0.35], [0.27, -1.26, -0.02], [0.35, 0.01, -1.89]]}, {"site": "O3", "mean": -1.77, "tensor": [[-1.11, -0.01, -0.14], [0.02, -1.9, 0.23], [-0.18, 0.14, -2.3]]}, {"site": "O4", "mean": -1.72, "tensor": [[-1.12, 0.06, 0.02], [0.04, -2.79, 0.05], [0.04, 0.05, -1.26]]}, {"site": "O5", "mean": -1.82, "tensor": [[-2.02, 0.62, 0.7], [0.66, -1.8, -0.68], [0.7, -0.67, -1.65]]}, {"site": "O6", "mean": -1.86, "tensor": [[-1.2, -0.2, 0.1], [-0.22, -2.3, 0.61], [0.12, 0.58, -2.08]]}, {"site": "O7", "mean": -1.77, "tensor": [[-2.18, -0.11, -0.48], [-0.14, -1.74, -0.21], [-0.42, -0.15, -1.4]]}, {"site": "O8", "mean": -1.78, "tensor": [[-2.1, -0.25, -0.73], [-0.21, -1.19, -0.07], [-0.73, -0.11, -2.04]]}]}, "structure": {"cell": {"a": 7.306, "b": 7.583, "c": 8.189, "alpha": 113.33, "beta": 103.96, "gamma": 102.53}, "sites": [["Ba", "2i", 0.1301, 0.2878, 0.2592], ["Zn", "2i", 0.2136, 0.8201, 0.2044], ["Si", "2i", 0.2491, 0.1846, 0.8364], ["Si", "2i", 0.3314, 0.5842, 0.8291], ["Si", "2i", 0.366, 0.8063, 0.5907], ["O", "2i", 0.0424, 0.1288, 0.8703], ["O", "2i", 0.1993, 0.6743, 0.9442], ["O", "2i", 0.2553, 0.6948, 0.3632], ["O", "2i", 0.2701, 0.3357, 0.7408], ["O", "2i", 0.2688, 0.9724, 0.6996], ["O", "2i", 0.29, 0.6122, 0.6365], ["O", "2i", 0.3942, 0.1037, 0.3266], ["O", "2i", 0.4261, 0.3061, 0.0499]], "relaxed_in": "r²SCAN", "starting_structure": "a guess, made by putting other elements into another crystal's structure, and relaxing or resizing it with learned potentials"}, "ground_state": {"method": "r²SCAN", "program": "dft", "energy_above_hull_meV_per_atom": 0, "magnetic_order": "none"}, "run_times": {"this_property": ["HSE06 single point (26 atoms, 8 k-points): 17 s on 16 vCPUs (AMD EPYC).", "HSE06 DFPT permittivity and Born charges with their ground state (26 atoms, 8 k-points, further k-points of its own for the field's response): 1.7 min on 16 vCPUs (AMD EPYC).", "Together these used 32 vCPU-minutes."]}}